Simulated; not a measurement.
{"defect": "a vacancy of O", "place": "4.8 Å into the amorphous GeO₂ from interface 1, Ge(001) under GeO₂", "stack": "GeO₂ on Ge(001)", "series": ["the O vacancy in a stack of GeO₂ on Ge(001), by its depth at interface 1, Ge(001) under GeO₂"], "model": "The clean cell has 193 atoms and is 11.4 × 11.4 Å in the plane. It repeats 18 Å of Ge and 11 Å of amorphous GeO₂, with no vacuum. In the plane the Ge has r²SCAN's lattice constant (a = 5.677 Å). The film is one small, fully bonded network of about 3.6 g/cm³, which stands in for the glass. The channel's atoms with one, two and three bonds to O number 4, 4 and 0 at interface 1, and 1, 4 and 3 at interface 2. The cell is one of 48 networks that were annealed by switching bonds under a model of springs, with six H atoms on chosen sorts of site. The learned potential PET-MAD relaxed the lowest, and r²SCAN chose among eight for a low energy, a clean gap, a small field in the channel and a usual density. The cell was aged until 47 anneals and pushes with PET-MAD proposed nothing that r²SCAN put 0.01 eV lower. r²SCAN then relaxed its atoms and its period. A real interface has many local structures, and this is only one.", "method": "Plane-wave PAW DFT in our DFT code, with waves that fade out about a cutoff of 510 eV and end at 561, the one k-point (¼, ¼, ¼) and 0.01 eV of Gaussian smearing. The meta-GGA r²SCAN and the screened hybrid HSE06 each relaxed all the atoms, at a fixed lattice. The learned potential PET-MAD, which knows no charge, relaxed 48 starts near this site and proposed 16 forms. Rough neutral single points, and then the relaxed states' orbitals, suggested which charges could be stable with the Fermi level between about -1.6 and 1.8 eV on HSE06's scale below. No charge past ±4 was tried, nor past ±2 in a cell that differs from the clean one only by an O atom or an added H. r²SCAN relaxed the likeliest forms, and some that were built by rule, with the charge +2, +1, 0, −1 or −2. In each charge that it held, it also relaxed any new form among the lowest two that another learned potential found from those forms and 32 or more distortions. That search had two rounds, whose starts and forms are counted together, repeats included. The second had more and other distortions, and handed up to twice as many forms to r²SCAN. HSE06 relaxed the lowest of them and further starts, with the charge +2, +1, 0, −1 or −2. Each charge's lowest state was then solved again, in every functional, with a free spin and a search for lower electronic states. A charge counts only if it stays at the defect. Its periodic images are removed by this study's own solution of Komsa and Pasquarello's model, with a Gaussian charge and a fitted dipole between layers of calculated permittivity, lined up at the far atoms. As a check, HSE06 relaxed each state again in a cell of twice the area, without that search. A layer's band edges are calculated apart, in the same functional on a k-mesh, and lined up by the potential at its inner atoms. They are the bulk material's, and lack a thin layer's confinement, though a monolayer's are those of the lone sheet. A crystal's have r²SCAN's shift from spin–orbit coupling, which nothing else has, and a glass's lie in the tails of its bands. No energy has vibrations or temperature.", "known_errors": "Against 10 measured levels of dangling bonds at Si and SiC under SiO₂, HSE06 was 0.58 eV off on average (28% of the gap). That failed our check, as it did no better between like cases than predicting no change. On Si its +1/0 levels were on average 0.31 eV too low (28%), and its 0/−1 levels 0.13 eV too high (12%). On SiC those of a C adatom over a second-layer C, which may not be the measured centre, were 2.01 eV too high (62%). Against 46 measured levels of main-group defects in bulk crystals, placed in the middle of such stacks' channels, HSE06 gave a value for 43, and was 0.13 eV off on average (7% of the gap). That missed our marks, but beat predicting no change between like cases. Against 24 measured levels of transition metals placed likewise, HSE06 was 0.18 eV off on average (13% of the gap). That passed our check. Against 9 measured levels in insulators, which are less surely assigned, HSE06 gave a value for 7, and was 0.54 eV off on average (8% of the insulator's calculated gap), mostly too low. That missed our marks, but beat predicting no change between like cases. Against 36 measured valence offsets at insulators, HSE06 was 0.73 eV off on average (36% of their size), mostly too low. That missed our marks, but beat predicting no change between like cases. HSE06's isotropic hyperfine couplings were a median of 22% from 9 measured ones. That missed our marks, but beat predicting no change between like cases. This stack's HSE06 barrier for holes from Ge into amorphous GeO₂, as a mean over its interfaces, is 0.64 eV (16%) under the median of 3 laboratories' measurements, which span 0.9 eV. A 4×4 k-mesh moved r²SCAN's formation energies of seven defects by up to 0.03 eV (about 1%) in a stack on Si that is 12 Å wide, and a Si vacancy's by 0.18 eV (about 5%) in one of 11 Å. The search for forms had one round unless the method says two, and it can miss a lower one, above all in a glass. After one round, a harder search put some charge over 0.1 eV lower in r²SCAN in 18 of 70 random defects, by 0.55 eV on average (19% of those formation energies) and up to 1.3. After two, a third round did so in 8 of 50 others, by 0.47 eV on average (23% of those formation energies) and up to 1.0. A state with fewer than two unpaired electrons had our DFT code's light search for lower electronic states, and its standard one lowered none of 180 such states. In 139 defects, VASP's r²SCAN levels on the same structures differed by 0.02 eV on average (0.8% of the first layer's HSE06 gap).", "notes": ["A cell of twice the area moves HSE06's energy of charge +2 by -0.29 eV, so the values aren't converged to better than that.", "The defect may have further levels in its own layer's wider gap, since a charge whose orbital lies in the bands of Ge can't be kept on it here.", "At a level outside the gap of Ge, one of the two charges would in time give its carrier to those bands. It stays at the defect here, since this thin cell's gap is wider or its own atoms hold it."], "conventions": "Edges, levels and orbitals count from each functional's own valence edge of Ge, where that layer comes nearest to the defect. A formation energy has the Fermi level there, and exchanges atoms with O₂ molecules. Atoms keep their numbers in the clean stack. The near atoms' places count from the defect's centre, with z across the layers. Each is at its periodic image nearest that, so a bond may cross the cell's edge. An IAO charge is an atom's charge in our DFT code's intrinsic atomic orbitals. A distortion includes any shift of whole layers against each other, which so small a cell can exaggerate.", "the_site_in_the_clean_stack_in_HSE06": {"atoms": [{"atom": "O186", "bonds_angstrom": ["Ge 1.765", "Ge 1.765"], "bond_angles_degrees": [112.3], "iao_charge": -0.83}], "distances_between_its_neighbours_angstrom": [2.93]}, "band_edges_eV": {"HSE06": {"Ge": {"valence": 0.0, "conduction": 0.67}, "amorphous GeO₂": {"valence": -3.41, "conduction": 1.78}}, "HISS": {"Ge": {"valence": 0.0, "conduction": 0.93}, "amorphous GeO₂": {"valence": -3.91, "conduction": 2.37}}, "TASK": {"Ge": {"valence": 0.0, "conduction": 0.73}, "amorphous GeO₂": {"valence": -3.0, "conduction": 2.23}}, "r²SCAN": {"Ge": {"valence": 0.0, "conduction": 0.26}, "amorphous GeO₂": {"valence": -2.73, "conduction": 1.21}}, "G₀W₀ from HSE06, in the bulk crystal, on HSE06's scale, with no like correction to the defect's levels": {"known_error": "G₀W₀'s edges aren't shown to be better than the hybrids'.", "Ge": {"valence": -0.51, "conduction": 0.27}}}, "lowest held charges as the Fermi level rises through the gap of Ge": {"HSE06": ["0"], "HISS": ["0"], "TASK": ["0"], "r²SCAN": ["0"]}, "charge_transition_levels": [{"charges": "+2/+1", "eV": {"HSE06": -1.34, "HISS": -1.2, "TASK": -1.7}, "against Ge": {"under the valence edge": ["HSE06", "HISS", "TASK"]}, "in_HSE06": {"both_charges_can_be_the_lowest": true, "mass_weighted_distortion_angstrom_root_u": 5.7, "from the edges of Ge, eV": {"over_valence": -1.34, "under_conduction": 2.01}, "from the edges of amorphous GeO₂, eV": {"over_valence": 2.07, "under_conduction": 3.12}, "at the fixed atoms of charge +2": {"vertical_level_eV": 0.58, "relaxation_energy_eV": 1.92}, "eV in a cell of twice the area": -1.07}}, {"charges": "+1/0", "eV": {"HSE06": -0.41, "HISS": -0.24, "TASK": -0.63, "r²SCAN": -0.63}, "against Ge": {"under the valence edge": ["HSE06", "HISS", "TASK", "r²SCAN"]}, "in_HSE06": {"both_charges_can_be_the_lowest": true, "mass_weighted_distortion_angstrom_root_u": 21.0, "note": "The two charges differ in their bonds, so the distortion and any relaxation energy include that rebonding, which may have a barrier.", "from the edges of Ge, eV": {"over_valence": -0.41, "under_conduction": 1.08}, "from the edges of amorphous GeO₂, eV": {"over_valence": 3.0, "under_conduction": 2.19}, "at the fixed atoms of charge +1": {"vertical_level_eV": 0.87, "relaxation_energy_eV": 1.28}, "eV in a cell of twice the area": -0.39}}, {"charges": "0/−1", "eV": {"HSE06": 1.29, "HISS": 1.6, "TASK": 1.14, "r²SCAN": 0.94}, "against Ge": {"over the conduction edge": ["HSE06", "HISS", "TASK", "r²SCAN"]}, "in_HSE06": {"both_charges_can_be_the_lowest": true, "mass_weighted_distortion_angstrom_root_u": 6.8, "note": "The two charges differ in their bonds, so the distortion and any relaxation energy include that rebonding, which may have a barrier.", "from the edges of Ge, eV": {"over_valence": 1.29, "under_conduction": -0.63}, "from the edges of amorphous GeO₂, eV": {"over_valence": 4.7, "under_conduction": 0.48}, "at the fixed atoms of charge −1": {"vertical_level_eV": 0.09, "relaxation_energy_eV": 1.2}, "eV in a cell of twice the area": 1.27}}], "U = E(q+1) + E(q−1) − 2E(q), in eV, by q": {"+1": {"HSE06": 0.93, "HISS": 0.96, "TASK": 1.07}, "0": {"HSE06": 1.71, "HISS": 1.84, "TASK": 1.76, "r²SCAN": 1.58}}, "charge_states": [{"charge": "+2", "formation_energy_eV": {"HSE06": 5.29, "HISS": 5.36}, "in_HSE06": {"net_spin_moment_mu_B": 0, "atoms": [{"atom": "Ge124", "bonds_angstrom": {"O175": 1.663, "O172": 1.681, "O151": 1.691}, "bond_angles_degrees": [113.5, 121.2, 121.7], "iao_charge": 1.73, "iao_charge_in_the_clean_stack": 1.66}, {"atom": "Ge125", "bonds_angstrom": {"O173": 1.731, "O193": 1.762, "O136": 1.768, "O132": 1.802}, "bond_angles_degrees": [100.6, 102.7, 103.6, 112.1, 113.0, 121.7], "iao_charge": 1.65, "iao_charge_in_the_clean_stack": 1.65}, {"atom": "Ge113", "bonds_angstrom": {"O162": 1.721, "O191": 1.723, "O132": 1.747, "O142": 1.867}, "bond_angles_degrees": [100.2, 103.7, 108.5, 110.9, 112.3, 119.9], "iao_charge": 1.64, "iao_charge_in_the_clean_stack": 1.65}, {"atom": "O173", "bonds_angstrom": {"Ge125": 1.731, "Ge111": 1.785}, "bond_angles_degrees": [154.3], "iao_charge": -0.84, "iao_charge_in_the_clean_stack": -0.83}], "distances_across_the_defect_angstrom": {"Ge124–Ge125": 4.24}, "new_bonds_angstrom": {"Ge113–O142": 1.87, "Ge125–O173": 1.73}, "broken_bonds_angstrom": {"Ge113–O173": 3.05}, "largest_move_of_a_host_atom_angstrom": {"within 5 Å": 1.38, "beyond": 0.4}, "localised_orbitals": [{"eV": 0.04, "spin": "both", "filling": 0.0, "share_on_the_near_atoms": 0.8, "largest_shares": {"Ge124": 0.35, "O172": 0.11, "O175": 0.1, "O151": 0.1}}], "included_correction_for_periodic_images_eV": 0.63, "near_atoms_angstrom": {"O132": [0.57, -0.21, 2.13], "Ge124": [-1.55, 1.37, 0.96], "O167": [-0.11, -2.24, -1.68], "O175": [-2.36, 0.09, 1.64], "O183": [-0.13, 0.31, -2.92], "O172": [-2.21, 1.88, -0.5], "O151": [-0.56, 2.39, 1.89], "O136": [-0.95, -2.45, 1.67], "Ge125": [0.63, -2.0, 2.33], "Ge121": [0.7, -1.23, -2.87], "O185": [2.28, -1.0, -2.11], "O193": [2.13, -2.43, 1.52], "Ge109": [-2.45, -1.63, 2.13], "Ge113": [1.76, 0.51, 3.18], "O139": [-0.16, 3.57, -0.89], "O142": [2.23, 2.09, 2.3], "Ge118": [-1.71, 3.2, -1.61], "Ge108": [0.87, 3.34, 2.23], "O191": [3.11, -0.56, 3.29], "O173": [0.7, -2.21, 4.05], "O162": [1.07, 1.16, 4.62], "Ge111": [1.2, -3.05, 5.54]}}, "change of HSE06's formation energy in a cell of twice the area, eV": -0.29}, {"charge": "+1", "formation_energy_eV": {"HSE06": 3.95, "HISS": 4.16, "r²SCAN": 4.23}, "in_HSE06": {"net_spin_moment_mu_B": 1, "atoms": [{"atom": "Ge124", "bonds_angstrom": {"O175": 1.756, "O172": 1.772, "O151": 1.812}, "bond_angles_degrees": [101.0, 104.0, 104.5], "iao_charge": 1.26, "iao_charge_in_the_clean_stack": 1.66}, {"atom": "Ge125", "bonds_angstrom": {"O173": 1.735, "O136": 1.76, "O193": 1.767, "O132": 1.786}, "bond_angles_degrees": [101.7, 102.3, 102.9, 112.0, 112.2, 122.6], "iao_charge": 1.66, "iao_charge_in_the_clean_stack": 1.65}, {"atom": "Ge113", "bonds_angstrom": {"O162": 1.727, "O191": 1.729, "O132": 1.736, "O142": 1.853}, "bond_angles_degrees": [101.0, 103.9, 107.9, 111.6, 112.1, 119.2], "iao_charge": 1.64, "iao_charge_in_the_clean_stack": 1.65}, {"atom": "O173", "bonds_angstrom": {"Ge125": 1.735, "Ge111": 1.766}, "bond_angles_degrees": [154.7], "iao_charge": -0.84, "iao_charge_in_the_clean_stack": -0.83}], "distances_across_the_defect_angstrom": {"Ge124–Ge125": 4.01}, "new_bonds_angstrom": {"Ge113–O142": 1.85, "Ge125–O173": 1.74}, "broken_bonds_angstrom": {"Ge113–O173": 3.09}, "largest_move_of_a_host_atom_angstrom": {"within 5 Å": 1.43, "beyond": 0.44}, "hirshfeld_spins": {"Ge124": 0.57, "O172": 0.13, "O175": 0.11, "O151": 0.09}, "hyperfine_couplings_MHz": [{"atom": "Ge124", "isotope": "Ge-73", "isotropic": -658.5, "principal_values": [-701.5, -637.3, -636.5]}, {"atom": "O172", "isotope": "O-17", "isotropic": -39.1, "principal_values": [-87.8, -15.5, -14.2]}, {"atom": "O151", "isotope": "O-17", "isotropic": -51.1, "principal_values": [-83.7, -35.3, -34.4]}, {"atom": "O175", "isotope": "O-17", "isotropic": -36.5, "principal_values": [-76.4, -17.1, -16.0]}], "localised_orbitals": [{"eV": -2.08, "spin": "up", "filling": 1.0, "share_on_the_near_atoms": 0.87, "largest_shares": {"Ge124": 0.45, "O172": 0.13, "O175": 0.11, "O151": 0.1}}, {"eV": 0.45, "spin": "down", "filling": 0.0, "share_on_the_near_atoms": 0.91, "largest_shares": {"Ge124": 0.49, "O172": 0.12, "O175": 0.1, "O151": 0.09}}], "included_correction_for_periodic_images_eV": 0.16, "near_atoms_angstrom": {"Ge124": [-1.18, 1.1, 0.63], "O132": [0.62, -0.25, 2.19], "O175": [-2.3, 0.12, 1.56], "O167": [-0.13, -2.23, -1.68], "O183": [-0.15, 0.33, -2.91], "O151": [-0.59, 2.33, 1.82], "O172": [-2.31, 1.99, -0.41], "O136": [-0.93, -2.47, 1.7], "Ge125": [0.64, -2.03, 2.36], "Ge121": [0.67, -1.21, -2.86], "O185": [2.25, -0.99, -2.12], "Ge109": [-2.41, -1.53, 2.08], "O193": [2.16, -2.45, 1.56], "Ge113": [1.81, 0.5, 3.21], "O139": [-0.17, 3.63, -1.06], "O142": [2.25, 2.06, 2.3], "Ge118": [-1.79, 3.19, -1.56], "Ge108": [0.8, 3.26, 2.17], "O191": [3.16, -0.57, 3.33], "O173": [0.72, -2.26, 4.08], "O162": [1.11, 1.15, 4.65], "Ge111": [1.22, -3.08, 5.56]}}, "change of HSE06's formation energy in a cell of twice the area, eV": -0.02, "higher_forms_without_the_electronic_search": {"r²SCAN": [{"eV_higher": 0.25, "net_spin_moment_mu_B": 1, "new_bonds_angstrom": {"Ge113–O142": 1.86, "Ge125–O173": 1.74}, "broken_bonds_angstrom": {"Ge113–O173": 3.13}}]}}, {"charge": "0", "formation_energy_eV": {"HSE06": 3.54, "HISS": 3.92, "r²SCAN": 3.6}, "in_HSE06": {"net_spin_moment_mu_B": 0, "atoms": [{"atom": "Ge124", "bonds_angstrom": {"O172": 1.755, "O151": 1.763, "O175": 1.767, "Ge125": 2.523}, "bond_angles_degrees": [90.9, 100.6, 101.4, 107.5, 111.5, 140.2], "iao_charge": 1.26, "iao_charge_in_the_clean_stack": 1.66}, {"atom": "Ge125", "bonds_angstrom": {"O132": 1.773, "O193": 1.784, "O136": 1.805, "Ge124": 2.523}, "bond_angles_degrees": [75.9, 95.3, 102.2, 105.3, 114.7, 148.5], "iao_charge": 1.24, "iao_charge_in_the_clean_stack": 1.65}], "distances_across_the_defect_angstrom": {"Ge124–Ge125": 2.52}, "new_bonds_angstrom": {"Ge124–Ge125": 2.52}, "largest_move_of_a_host_atom_angstrom": {"within 5 Å": 0.29, "beyond": 0.18}, "localised_orbitals": [{"eV": -2.61, "spin": "both", "filling": 1.0, "share_on_the_near_atoms": 0.63, "largest_shares": {"Ge125": 0.13, "Ge124": 0.13, "O136": 0.08, "O175": 0.07}}], "included_correction_for_periodic_images_eV": 0.0, "near_atoms_angstrom": {"Ge124": [-1.12, 0.93, 0.58], "Ge125": [0.32, -1.07, 1.12], "O132": [0.31, -0.13, 2.62], "O172": [-1.95, 1.66, -0.78], "O167": [-0.05, -2.23, -1.66], "O136": [-1.07, -2.21, 1.38], "O151": [-0.57, 2.37, 1.43], "O193": [1.92, -1.86, 1.07], "O175": [-2.47, 0.25, 1.49], "O183": [-0.14, 0.31, -2.97], "Ge121": [0.7, -1.22, -2.89], "O185": [2.28, -0.94, -2.16], "Ge109": [-2.56, -1.43, 1.97], "O142": [2.27, 1.95, 1.99], "Ge108": [0.9, 3.03, 2.04], "Ge118": [-1.6, 3.11, -1.66], "O139": [0.0, 3.68, -1.28]}}, "change of HSE06's formation energy in a cell of twice the area, eV": 0.0, "higher_forms_without_the_electronic_search": {"r²SCAN": [{"eV_higher": 0.27, "net_spin_moment_mu_B": 0, "new_bonds_angstrom": {"Ge113–O142": 1.85, "Ge125–O173": 1.75}, "broken_bonds_angstrom": {"Ge113–O173": 3.15}}, {"eV_higher": 1.78, "net_spin_moment_mu_B": 0, "new_bonds_angstrom": {"Ge124–O189": 2.02}}]}}, {"charge": "−1", "formation_energy_eV": {"HSE06": 4.84, "HISS": 5.52, "r²SCAN": 4.54}, "in_HSE06": {"net_spin_moment_mu_B": 1, "atoms": [{"atom": "Ge124", "bonds_angstrom": {"O175": 1.805, "O172": 1.821, "O151": 1.827, "Ge125": 2.788}, "bond_angles_degrees": [91.5, 96.5, 96.7, 102.1, 113.4, 146.5], "iao_charge": 1.05, "iao_charge_in_the_clean_stack": 1.66}, {"atom": "Ge125", "bonds_angstrom": {"O132": 1.828, "O136": 1.886, "O193": 1.888, "Ge124": 2.788}, "bond_angles_degrees": [68.7, 90.4, 95.4, 98.6, 112.8, 155.0], "iao_charge": 1.0, "iao_charge_in_the_clean_stack": 1.65}], "distances_across_the_defect_angstrom": {"Ge124–Ge125": 2.79}, "largest_move_of_a_host_atom_angstrom": {"within 5 Å": 0.26, "beyond": 0.15}, "hirshfeld_spins": {"Ge125": 0.33, "Ge124": 0.24, "O193": 0.09, "O172": 0.06}, "hyperfine_couplings_MHz": [{"atom": "Ge125", "isotope": "Ge-73", "isotropic": -653.8, "principal_values": [-674.3, -645.5, -641.6]}, {"atom": "Ge124", "isotope": "Ge-73", "isotropic": -477.5, "principal_values": [-495.0, -469.0, -468.5]}, {"atom": "O193", "isotope": "O-17", "isotropic": -138.3, "principal_values": [-165.0, -125.0, -124.8]}, {"atom": "O136", "isotope": "O-17", "isotropic": -59.2, "principal_values": [-75.3, -51.5, -50.8]}], "localised_orbitals": [{"eV": -1.45, "spin": "up", "filling": 1.0, "share_on_the_near_atoms": 0.51, "largest_shares": {"Ge125": 0.11, "Ge124": 0.11, "O136": 0.07, "O132": 0.05}}, {"eV": -0.86, "spin": "down", "filling": 1.0, "share_on_the_near_atoms": 0.68, "largest_shares": {"Ge124": 0.17, "Ge125": 0.17, "O136": 0.08, "O175": 0.06}}, {"eV": 0.72, "spin": "up", "filling": 1.0, "share_on_the_near_atoms": 0.93, "largest_shares": {"Ge125": 0.29, "Ge124": 0.25, "O193": 0.09, "O172": 0.06}}], "included_correction_for_periodic_images_eV": 0.15, "near_atoms_angstrom": {"Ge124": [-1.17, 0.96, 0.54], "Ge125": [0.45, -1.28, 0.94], "O132": [0.42, -0.21, 2.42], "O167": [-0.18, -2.25, -1.82], "O136": [-1.06, -2.3, 1.43], "O151": [-0.68, 2.4, 1.55], "O175": [-2.49, 0.24, 1.54], "O172": [-2.26, 1.86, -0.6], "O183": [-0.13, 0.34, -2.98], "Ge121": [0.67, -1.21, -2.93], "O193": [2.07, -2.17, 1.27], "O185": [2.25, -1.01, -2.18], "Ge109": [-2.48, -1.44, 1.98], "O142": [2.24, 2.01, 2.01], "Ge108": [0.82, 3.05, 2.05], "O139": [-0.16, 3.75, -1.28], "Ge118": [-1.78, 3.16, -1.6]}}, "change of HSE06's formation energy in a cell of twice the area, eV": -0.03}], "to_add_to_HSE06's_formation_energies_eV": {"with O from amorphous GeO₂ that is in equilibrium with the element Ge": -2.42}, "charges_tried_and_not_held": {"HSE06": {"−2": "an electron lay in the stack's own empty states, wholly or in part"}, "r²SCAN": {"+2": "a hole lay in the stack's own filled states, wholly or in part", "−2": "an electron lay in the stack's own empty states, wholly or in part"}}, "agreement_of_the_functionals": {"formation_energies_of_one_sign": "4 of 4"}, "run_times": ["r²SCAN relaxation in our DFT code, 21 runs (192 to 193 atoms): 119 to 1,975 s each on 16 vCPUs (AMD EPYC, Intel Xeon).", "search of the defect's forms with the learned potential PET-MAD, 2 runs (192 atoms): 211 to 296 s each on 16 vCPUs (AMD EPYC).", "r²SCAN single point with a search for lower states in our DFT code, 4 runs (192 to 193 atoms): 159 to 839 s each on 16 vCPUs (AMD EPYC, Intel Xeon, Intel Xeon Platinum 8488C).", "r²SCAN rough single points on the proposed forms in our DFT code, 2 runs (192 atoms): 130 to 192 s each on 16 vCPUs (AMD EPYC, Intel Xeon).", "relaxations with a learned potential, and not DFT, 6 runs (192 atoms): 4 to 11 s each on one shared H100.", "HSE06 relaxation in our DFT code, 6 runs (192 to 193 atoms): 230 to 1,030 s each on 32 vCPUs (AMD EPYC).", "HSE06 single point with a search for lower states in our DFT code (193 atoms): 48 s on one H200.", "HSE06 single point with a search for lower states in our DFT code, 4 runs (192 atoms): 774 to 2,400 s each on 32 vCPUs (AMD EPYC, Intel Xeon).", "HISS single point with a search for lower states in our DFT code, 4 runs (192 atoms): 57 to 97 s each on one H100.", "HISS single point with a search for lower states in our DFT code (193 atoms): 60 s on one H200.", "TASK single point with a search for lower states in our DFT code, 4 runs (192 atoms): 13 to 27 s each on one H100.", "TASK single point with a search for lower states in our DFT code (193 atoms): 150 s on 16 vCPUs (AMD EPYC).", "HSE06 single point with a search for lower states in our DFT code, 3 runs (192 atoms): 103 to 133 s each on one H100.", "r²SCAN relaxation in our DFT code (193 atoms): 15 s on one H100.", "HSE06 relaxation in our DFT code (386 atoms): 55 s on one H200.", "HSE06 relaxation in our DFT code, 4 runs (385 atoms): 53 to 135 s each on one H100."]}